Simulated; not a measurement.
{"formula": "CaGaP", "space_group": "Pnma", "property": "relaxed structure and formation energy", "method": {"name": "r²SCAN", "program": "dft", "known_error": "On compounds other than oxides and halides in our tests, it missed measured formation enthalpies by 0.06 eV per atom and volumes by 1.6% on average. Its competing phases and elements may have used any of our builds. Put on one zero, their energies agreed within 0.13 meV per atom in nine of ten, but about one magnetic run in fifty ended in another state."}, "notes": ["The hull is built from a list of measured and predicted phases of these elements, in the same method. Most of those were relaxed by a learned potential and then loosely by DFT, which in a few left the potential's cell as it was.", "The states at the Fermi level are averaged over about 0.1 eV.", "The formation energy is relative to fcc Ca, α-Ga and black P (measured enthalpies usually start from red P or else from white P, which lies higher).", "Our list of phases has no other structure of this formula, so none was compared."], "caution": "Some of these results are doubtful; see the notes after them.", "values": {"formation_energy_eV_per_atom": -0.943, "energy_above_hull_meV_per_atom": 12, "cohesive_energy_eV_per_atom": 3.71, "band_gap_eV": 0.0, "states_at_fermi_level_per_eV_per_atom": 0.05, "unenhanced_sommerfeld_coefficient_mJ_per_K2_per_mol_of_atoms": 0.12, "density_g_per_cm3": 3.59, "volume_Å3_per_atom": 21.73, "magnetic_order": "none", "dimensions_of_bonding": 3, "is_polar": false, "nearest_neighbours_Å": {"Ga–P": 2.41, "Ca–P": 2.89}, "neighbours": {"Ca": "5 P (1 at 2.89, 2 at 2.97 and 2 at 2.99 Å) [distorted CaP₅ square pyramid]", "Ga": "2 P at 2.41 and 2.48 Å and 2 Ga at 2.54 Å", "P": "2 Ga at 2.41 and 2.48 Å (140° apart) and 5 Ca (1 at 2.89, 2 at 2.97 and 2 at 2.99 Å)"}, "shortest_distances_of_other_pairs_Å": {"Ca–Ga": 3.22, "Ca–Ca": 3.79}, "lowest_mixture_of_other_formulas": [{"formula": "Ca3GaP3", "space_group": "Pnma", "share_of_atoms": 0.583, "formation_energy_eV_per_atom": -1.196, "structure_is_by_analogy": true}, {"formula": "CaGa4", "space_group": "I4/mmm", "share_of_atoms": 0.208, "formation_energy_eV_per_atom": -0.422, "structure_is_from": "the Materials Project"}, {"formula": "CaGa2P2", "space_group": "P6_3/mmc", "share_of_atoms": 0.208, "formation_energy_eV_per_atom": -0.814, "structure_is_from": "the Materials Project"}], "energy_above_that_mixture_meV_per_atom": 12}, "structure": {"cell": {"a": 7.019, "b": 4.401, "c": 8.442}, "sites": [["Ca", "4c", 0.1274, 0.25, 0.1648], ["Ga", "4c", 0.4892, 0.25, 0.9257], ["P", "4c", 0.1574, 0.25, 0.8235]], "relaxed_in": "r²SCAN", "before_relaxation": {"source": "a calculated one from the Alexandria database", "space_group": "Pnma", "cell": {"a": 7.05, "b": 4.406, "c": 8.556}, "sites": [["Ca", "4c", 0.1288, 0.25, 0.1633], ["Ga", "4c", 0.4889, 0.25, 0.9248], ["P", "4c", 0.1565, 0.25, 0.8239]]}}, "notes_on_the_results": {"notes": ["A learned potential took the relaxation's first steps, and DFT finished it. Its relaxation looked for no distortion of lower symmetry, except any that an order of spins or orbitals brings. A separate calculation of its harmonic phonons, in the same method, gave an imaginary mode. That may mean that the crystal would distort at 0 K, but in a metal or a magnet it can also be only an error of that calculation. These values are for the structure as given.", "Through its 5 P, Ca shares edges with 6 Ca, and corners with 8 Ca (Ca–P–Ca 119 to 154°). That count leaves out Ga.", "The relaxed crystal is itself among the listed phases, one from Alexandria.", "No moments survive from a start with parallel spins.", "It has no gap, as the valence and conduction bands overlap, by at least 0.21 eV."]}, "run_times": {"relaxation_and_ground_state": ["The learned potential PET-MAD, first guess at the structure, which DFT may not use (12 atoms): 12 s on 4 vCPUs (Intel Xeon).", "r²SCAN single point, 4 runs (12 atoms): from 13 s (144 k-points, light settings) to 22 s (144 k-points, spin-polarised, light settings) on 4 vCPUs, summing to 75 s.", "r²SCAN relaxation (12 atoms, 144 k-points, 5 steps): 13 s on 16 vCPUs (AMD EPYC).", "r²SCAN single point with band energies, 3 runs (12 atoms, 200 k-points): from 9 s (bands at 174 k-points) to 17 s (bands at 511 k-points) on 16 vCPUs (AMD EPYC), summing to 40 s.", "r²SCAN single point with band energies (12 atoms, 200 k-points, bands at 27 k-points): 18 s on 4 vCPUs (AMD EPYC).", "Together these used 21 vCPU-minutes."]}}